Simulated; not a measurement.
{"formula": "LaTiO2N", "space_group": "P1", "property": "effective masses", "method": {"name": "r²SCAN without spin–orbit coupling or phonons, as the bare bands' conductivity masses, averaged over each edge's carriers at 300 K", "program": "The DFT code and BoltzTraP2 26.3.1"}, "notes": ["A carrier's mass is the harmonic mean over directions.", "The distance to the next band is the least at one k-point, among the states within 0.1 eV of the edge.", "Values are capped at 50 mₑ. A heavier mass is only rough, and the interpolation's noise can make it far too light.", "Coordinates of k are in the reciprocal axes of the conventional cell."], "caution": "Some of these results are doubtful; see the notes after them.", "structure": {"cell": {"a": 5.604, "b": 5.589, "c": 7.862, "alpha": 90.12, "beta": 89.87, "gamma": 91.03}, "sites": [["La", "1a", 0, 0, 0], ["La", "1a", -0.0042, 0.9979, 0.531], ["La", "1a", 0.5045, 0.4951, 0.5276], ["La", "1a", 0.502, 0.4914, 0.0021], ["Ti", "1a", 0.009, 0.5025, 0.763], ["Ti", "1a", 0.491, 0.9845, 0.7668], ["Ti", "1a", 0.5001, 0.9928, 0.2616], ["Ti", "1a", 1.0047, 0.4967, 0.2732], ["O", "1a", 0.2376, 0.753, 0.204], ["O", "1a", 0.2613, 0.2502, 0.24], ["O", "1a", 0.4402, -0.0466, 0.4983], ["O", "1a", 0.5557, 0.0331, 0.0129], ["O", "1a", 0.7338, 0.2478, 0.7105], ["O", "1a", 0.7281, 0.7285, 0.2614], ["O", "1a", 0.7543, 0.2242, 0.3037], ["O", "1a", 0.933, 0.4434, 0.0089], ["N", "1a", 0.2373, 0.2304, 0.7658], ["N", "1a", 0.2558, 0.7347, 0.8066], ["N", "1a", 0.7529, 0.752, 0.7475], ["N", "1a", 1.0477, 0.5256, 0.5004]], "relaxed_in": "r²SCAN", "starting_structure": "a calculated one from the Materials Project"}, "values": {"electron_mass_mₑ": 1.0, "electron_masses_by_direction_mₑ": {"at 15° from the normal to the ac plane": 0.65, "at 15° from a": 0.72, "along c": "over 50"}, "electron_density_of_states_mass_mₑ": 2.3, "effective_density_of_conduction_states_at_300_K_per_cm3": 8.5e+19, "conduction_bottom_at": "zone-boundary point k = (0, 0, 0.5)", "distance_to_the_next_conduction_band_eV": 0.35, "hole_mass_mₑ": 0.72, "hole_masses_by_direction_mₑ": {"at 18° from b": 0.43, "at 18° from the normal to the bc plane": 0.54, "along c": "over 50"}, "hole_density_of_states_mass_mₑ": 1.4, "effective_density_of_valence_states_at_300_K_per_cm3": 4.3e+19, "valence_top_at": "zone-boundary point k = (0, 0, 0.5)", "distance_to_the_next_valence_band_eV": 0.61}, "ground_state": {"method": "r²SCAN", "program": "dft", "energy_above_hull_meV_per_atom": 28, "magnetic_order": "none"}, "notes_on_the_results": {"notes": ["Electrons, whose edge lies at the zone-boundary point k = (0, 0, 0.5): 0.65 mₑ at 15° from the normal to the ac plane, 0.72 at 15° from a and 2000 along c, with a harmonic mean of 1.02. Their density-of-states mass, with all bands and valleys, is 2.26 mₑ. At the edge's own wavevector, the next band lies 0.58 eV higher. Among the states within 0.1 eV of the edge, that vertical distance falls to about 0.35 eV.", "Holes, whose edge lies at the zone-boundary point k = (0, 0, 0.5): 0.43 mₑ at 18° from b, 0.54 at 18° from the normal to the bc plane and 59 along c, with a harmonic mean of 0.72. Their density-of-states mass, with all bands and valleys, is 1.43 mₑ. At the edge's own wavevector, the next band lies 0.73 eV lower. Among the states within 0.1 eV of the edge, that vertical distance falls to about 0.61 eV.", "The gap of these bands, 0.69 eV, is well under HSE06's with spin–orbit coupling, 1.51, so their edges may be other states than the real ones, or have other shapes.", "The remaining notes are on the crystal's structure and ground state.", "The crystal's relaxation moved far from the starting structure.", "The crystal lies 28 meV per atom above another structure of this formula, one from the Materials Project in space group I2_12_12_1.", "At its size, the gap in r²SCAN is typically 20 to 40% too narrow, by our tests, and can be under half the real one."], "on_the_method": {"known_error": "These bands' gap is far from HSE06's, which our tests don't cover, and a light band's mass can then be off by a factor of two or more."}}, "run_times": {"this_property": ["r²SCAN single point with band energies, 6 runs (20 atoms, 96 k-points): from 18 s (bands at 1 k-point) to 1.7 min (bands at 295 k-points) on 16 vCPUs (Intel Xeon), summing to 5.5 min.", "BoltzTraP2, band interpolation and Boltzmann transport (20 atoms, 4 bands, 638 irreducible k-points): 6 s on 4 vCPUs (AMD EPYC).", "Together these used 88 vCPU-minutes."]}}